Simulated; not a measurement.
{"formula": "Fr2CaCl4", "space_group": "I4/mmm", "property": "refractive index and optical absorption", "method": {"name": "r²SCAN+rVV10 by independent particles, moved to HSE06's gap, without excitons, local fields, phonons or spin–orbit coupling", "program": "dft", "known_error": "In our tests on 54 crystals with direct gaps over 1.2 eV, it missed the refractive index measured below the gap by 3% on average, while Abbe numbers were about a quarter too high, and absorption near the edge was often only half the measured."}, "notes": ["The onsets rest on HSE06's gap, which is too narrow in such halides, and leave out excitons, which lower a real edge and so take back part of that error. In our tests on five, that gap lay from 1.5 eV under the measured edge of absorption to 0.3 above it.", "The remaining notes are on the crystal's structure and ground state.", "Nearly all the compounds of Fr from which the hull is built are copies of like elements' compounds, so a missing competing phase is likelier than usual.", "The gap of a halide in r²SCAN+rVV10 is typically 25 to 35% too narrow, by our tests."], "caution": "Some of these results are doubtful; see the notes after them.", "structure": {"cell": {"a": 5.355, "c": 17.477}, "sites": [["Fr", "4e", 0, 0, 0.3557], ["Ca", "2a", 0, 0, 0], ["Cl", "4c", 0, 0.5, 0], ["Cl", "4e", 0, 0, 0.1557]], "relaxed_in": "r²SCAN+rVV10", "starting_structure": "a guess, made by putting other elements into another crystal's structure, with its cell estimated from like compounds, by learned potentials and a fit to DFT's volumes"}, "values": {"refractive_index_at_long_wavelengths": 1.65, "electronic_permittivity": 2.72, "refractive_index_at_589_nm": 1.67, "birefringence_at_long_wavelengths": 0.006, "birefringence_at_589_nm": 0.006, "abbe_number": 48, "onset_of_direct_absorption_at_1_per_μm_eV": 6.25, "onset_above_band_gap_eV": 0.1, "onset_of_direct_absorption_at_10_per_μm_eV": 7.1, "direct_absorption_at_589_nm_per_μm": 0, "efficiency_of_an_ideal_solar_cell_0.5_μm_thick_by_direct_absorption_percent": 0.0}, "ground_state": {"method": "r²SCAN+rVV10", "program": "dft", "energy_above_hull_meV_per_atom": 8, "magnetic_order": "none"}, "notes_on_the_results": {"notes": ["Every transition is moved up by 0.76 eV, which makes the least direct gap 6.23 eV, as in HSE06. The band gap in HSE06 is 6.15 eV, and without phonons nothing is absorbed between the two.", "The transition across r²SCAN+rVV10's least direct gap, at Γ, is allowed: its Kane energy 2|p|²/m is 6.31 eV, as a mean over polarisations (6.3 across c and 6.4 along c). That is summed over the 3 transitions within about 0.03 eV of the lowest.", "The polarisations' onsets lie close together: their spread, from where one reaches 1 per μm to where all do, is 0.02 eV.", "Up to 13 eV, the mean ε₂, smoothed by 0.1 eV, has peaks of 3.1 at 7.8 eV, 3.3 at 9.0 eV, 3.7 at 10.2 eV and 3.0 at 12.5 eV.", "Spin–orbit coupling, which is left out, narrows the least direct gap by 0.11 eV, and may move the onsets by as much."]}, "run_times": {"this_property": ["HSE06 single point with band energies (7 atoms, 32 k-points, bands at 3 k-points): 7 s on 16 vCPUs (AMD EPYC).", "r²SCAN+rVV10 single point with independent-particle optics, 2 runs (7 atoms, 64 k-points): 28 s (1 k-point for the optics, 29 empty bands) and 1.7 min (48 empty bands, k·p interpolation between the k-points) on 4 vCPUs (Intel Xeon).", "Together these used 11 vCPU-minutes."]}}